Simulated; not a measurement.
{"formula": "YMgAl2", "space_group": "P4/mmm", "property": "orbital make-up of the electronic states", "method": {"name": "r²SCAN, with Löwdin's projections of the states", "program": "our DFT code", "known_error": "In our tests on 61 crystals, our DFT code and VASP agreed within 0.05 eV on a centre and 1 point on a share nine times in ten, but another choice of orbitals often changes a share by 10 to 60% of itself, and typically moves a centre by 0.1 eV, or by 0.3 for an early metal's d and 0.7 for a metal's p."}, "notes": ["Our DFT code projects the states on free atoms' orbitals, made orthogonal by Löwdin's method, and our own script averages over energy, so counts and shares are approximate.", "A shell's centre is the mean energy of the middle 80% of its filled states, over all its element's atoms, and its marks are the means around their 10% and 90% points. Its count includes its share of the bonds, so a formally empty shell has one too.", "Energies are from the Fermi level, and states are counted down to −17 eV. A shell may have gaps between its marks, so its centre is a mean and needn't be a level. Weight in a distant band can pull a mark far out, and the centre too.", "Densities of states are of both spins, and are converged to about 5%, except beside narrow peaks and in dips. Those at the Fermi level are averaged over about 0.1 eV, so beside a steep edge they take in its tail.", "The rest of the states lies in shells that aren't named, such as most elements' outer s, or in no orbital, as between the atoms. Most metals' empty p shells aren't projected on, so their neighbours' counts and shares take in part of that weight.", "The d shell of Y is wide enough to take in part of the neighbours' states, so its weight in the filled states and at the Fermi level can be too high."], "values": {"filled_shells": {"Y 4d": {"electrons_per_atom": 2.7, "centre_eV": -1.83, "lower_mark_eV": -4.8, "upper_mark_eV": -0.4}, "Al 3p": {"electrons_per_atom": 2.4, "centre_eV": -2.34, "lower_mark_eV": -5.7, "upper_mark_eV": -0.6}}, "states_at_the_fermi_level_per_eV_per_atom": 0.28, "mean_states_per_eV_per_atom_in_ranges_from_the_fermi_level": {"−1.5 to 0 eV": 0.59, "−0.3 to 0 eV": 0.29, "0 to 0.3 eV": 0.29, "0 to 1.5 eV": 0.33}, "shares_at_the_fermi_level_percent": {"Y 4d": 47, "Al 3p": 41, "the rest": 13}, "states_at_the_fermi_level_per_eV_per_atom_of_its_element": {"Y 4d": 0.53, "Al 3p": 0.23}}, "structure": {"cell": {"a": 4.391, "c": 4.321}, "sites": [["Y", "1a", 0, 0, 0], ["Mg", "1c", 0.5, 0.5, 0], ["Al", "2e", 0, 0.5, 0.5]], "relaxed_in": "r²SCAN", "starting_structure": "a calculated one from the Alexandria database"}, "ground_state": {"method": "r²SCAN", "program": "our DFT code", "energy_above_hull_meV_per_atom": 79, "magnetic_order": "none"}, "notes_on_the_results": {"notes": ["Within 1.5 eV of the Fermi level the density of states, per eV and atom and averaged over about 0.1 eV, is highest (0.78) at −1.25 eV. It stays above half of that from −2.48 to −0.38 eV, which reaches beyond those 1.5 eV. Within 1.5 eV of the Fermi level it is lowest (0.28) at −0.05 eV."]}, "run_times": {"this_property": ["Our DFT code, r²SCAN single point with density of states (4 atoms, 8×8×8 k-mesh, 15×15×15 k-mesh for the density of states): 12 s on 4 vCPUs (AMD EPYC)."]}}